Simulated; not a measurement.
{"material": "amorphous SiO₂/largely crystalline HfO₂ with an oxide layer of 75% Ti and 25% Sn", "family": "dipole layers between amorphous silica and largely crystalline hafnia", "design": {"dopant": "Sn", "codopant": "Ti", "share": 75}, "added_cations_1e14_per_cm2": {"Sn": 1.81, "Ti": 5.44}, "method": "Learned potentials made this structure. NEP89 quenched the two films, and PET-MAD relaxed them, and then, with every mass set to 25 u, melted the middle of the stack at 5000 K, held it at 3200 K for 4.5 ps, cooled it to 1400 K in 9 ps and then to 100 K, and relaxed it. r²SCAN at 500 eV (PAW, Γ point, dipole correction) then relaxed it for up to 12 steps, towards 0.12 eV/Å. Atoms tagged 0 stayed where the potentials put them, and those tagged 2 moved as one body. The undoped stacks' and crystalline oxides' values were calculated beforehand in the DFT code, with the same PAW files. A threshold shift is the vacuum step of a blank, which is the same stack with a layer of HfO₂, less this stack's.", "check_against_measurements": "This method missed its check: for six elements, differences between mean shifts were 0.32 V off, where 0.25 was allowed and predicting no change gives 0.44. That supports a large change's direction, and not its size. The other quantities are unchecked. No measured shift was compared for Sn. Measured with Ti alone, in other stacks: about +0.25 V for 1 nm of its oxide (Maeng et al., Applied Physics Letters 96, 082905, 2010).", "limits": "There is no silicon channel, gate metal or fixed charge, and the layer was put at the interface by hand. The potentials have no explicit long-range electrostatics. PET-MAD's energies favour large dipoles more than r²SCAN's do, so it probably exaggerates differences between layers. The slab's free faces can set its gap. The melt's height is fixed by an assumed volume for each oxide, which the added thickness mostly repeats.", "note": "This is one small glass. Its step scatters from glass to glass by 0.6 to 1.2 V, depending on the layer, so only the mean of many is a prediction. A state's shares are as the DFT code divides it among the atoms, and another division would give other shares.", "zero_of_the_shifts": "The blank only adds HfO₂ to HfO₂, which should shift nothing, yet its vacuum step lies 0.26 ± 0.05 V from that of the stack with no layer, for an unknown cause. So the zero of these shifts is unsure by about that much, and those from the blank were mostly more negative than the measured ones. This layer's mean shift is negative from the blank and positive from the stack with no layer, so the calculation doesn't show which way it moves a threshold.", "threshold_shift_of_all_cells_V": {"mean": -0.15, "standard_error": 0.065, "cells": 123, "mean_from_the_stack_with_no_layer": 0.126}, "r2SCAN": {"vacuum_step_hafnia_less_silica_eV": -1.95, "slab_gap_eV": 2.966, "highest_filled_state_shares": {"Si": 0.03, "O": 0.96, "Hf": 0.0, "Ti": 0.0, "Sn": 0.01}, "lowest_empty_state_shares": {"Si": 0.0, "O": 0.22, "Hf": 0.05, "Ti": 0.72, "Sn": 0.01}, "threshold_shift_V": 0.172, "largest_force_left_eV_per_angstrom": 0.079, "dopants": {"Sn": {"effective_coordination_number": 5.36, "oxygen_bond_angstrom": 2.058, "share_of_its_oxygens_on_Si": 0.45, "share_of_its_oxygens_on_Hf": 0.55}, "Ti": {"effective_coordination_number": 4.16, "oxygen_bond_angstrom": 1.849, "share_of_its_oxygens_on_Si": 0.12, "share_of_its_oxygens_on_Hf": 0.67}}, "Si_O_Si_bridges": 42, "oxygens_on_one_Si": 12, "O_O_bonds": 0}, "structure_from_the_learned_potentials": {"cell_angstrom": [10.5, 10.5, 29.0], "elements": "Si O O Si O O O O O O O O O O Si O O O O Si O Si O Si O O O Si O O Si O Si Si O O O O O Si O O Si Si Si Si Si O O O O O O Si Si O O O Si Si Si Si O O O O O O Si Si O O O O O Hf O O Hf Hf O O O Hf Hf O Hf O Hf O O Hf O O O O O O O O O O Hf Hf O Hf O Hf Hf Hf O O Hf O O O O O O O O Hf O O O O O O Hf O O Hf O Hf Hf O Hf O Hf Hf Hf O O O Ti Ti O Ti O O Ti O O O Ti Ti O O Sn O O O O Sn O O O O", "tags": "011000001100101101111111010100100110011011101011111001101100001100000110122221121212221222111222221221211121111121112211121121211222111122212122111111111111111111111111", "positions_angstrom": [[5.218, 5.362, 7.968], [2.303, 6.842, 10.82], [7.874, 3.987, 9.214], [4.324, 3.213, 6.079], [1.137, 1.319, 5.895], [6.629, 0.207, 6.098], [0.399, 10.289, 8.049], [4.559, 6.758, 7.409], [3.624, 4.573, 11.42], [8.578, 2.593, 14.451], [2.836, 3.386, 5.437], [2.194, 7.564, 6.625], [0.852, 8.824, 10.172], [7.838, 1.337, 8.215], [0.952, 3.226, 9.1], [9.443, 5.819, 10.272], [4.456, 1.588, 6.208], [8.799, 9.099, 9.333], [2.661, 8.562, 15.561], [9.917, 2.301, 11.441], [5.291, 5.226, 9.579], [4.677, 9.624, 9.354], [4.158, 0.005, 10.609], [5.147, 4.166, 10.818], [0.028, 6.51, 5.477], [0.825, 2.485, 10.571], [10.154, 7.907, 7.63], [1.344, 7.969, 11.51], [5.563, 3.87, 5.203], [4.366, 4.037, 7.502], [10.069, 1.972, 14.128], [4.326, 9.26, 6.257], [7.028, 4.199, 5.905], [8.599, 5.46, 8.894], [10.458, 7.424, 12.115], [3.38, 8.829, 8.621], [7.637, 2.713, 6.113], [6.015, 8.713, 9.68], [4.972, 2.604, 10.357], [1.472, 2.885, 6.174], [2.239, 8.518, 12.795], [7.608, 6.772, 8.815], [7.548, 8.125, 9.755], [0.607, 7.782, 6.307], [2.175, 5.252, 10.902], [0.201, 0.11, 6.428], [9.092, 6.65, 11.69], [4.376, 9.679, 13.888], [9.253, 3.588, 12.116], [10.342, 1.322, 12.663], [7.884, 7.685, 11.277], [1.792, 2.91, 7.765], [9.182, 0.542, 6.116], [3.344, 8.432, 14.042], [8.532, 2.491, 9.095], [9.522, 5.233, 7.526], [6.26, 4.274, 11.95], [9.986, 2.891, 8.493], [10.381, 8.952, 8.862], [7.81, 1.194, 6.613], [5.103, 0.162, 6.649], [3.623, 8.076, 7.196], [1.618, 4.668, 9.501], [8.78, 1.691, 10.474], [5.194, 0.178, 8.257], [0.514, 9.245, 5.593], [6.644, 5.122, 7.2], [0.252, 3.848, 5.701], [9.777, 5.136, 5.939], [4.599, 1.384, 11.395], [9.84, 0.144, 17.592], [8.309, 4.967, 5.217], [4.126, 0.999, 17.933], [5.318, 8.386, 21.972], [5.319, 5.667, 21.788], [1.821, 6.921, 23.369], [1.82, 5.668, 21.788], [6.74, 7.609, 16.11], [8.483, 6.251, 19.688], [5.316, 1.666, 23.361], [10.404, 8.355, 15.978], [3.566, 0.373, 23.726], [3.494, 6.891, 19.404], [7.067, 9.504, 22.258], [0.068, 4.258, 22.275], [1.815, 3.141, 21.979], [7.307, 3.354, 18.574], [7.064, 2.813, 23.795], [8.814, 1.666, 23.364], [8.817, 3.144, 21.982], [10.485, 6.692, 19.417], [3.874, 2.999, 18.59], [0.226, 4.21, 20.139], [7.067, 8.068, 23.792], [1.811, 0.417, 21.774], [8.822, 5.672, 21.794], [8.814, 0.419, 21.775], [1.82, 8.388, 21.971], [6.581, 7.067, 19.206], [0.065, 2.812, 23.797], [5.316, 0.415, 21.774], [5.388, 4.306, 18.263], [3.567, 4.256, 22.268], [0.854, 10.002, 16.312], [0.125, 2.856, 17.078], [5.164, 5.75, 19.68], [3.569, 8.069, 23.79], [1.732, 5.702, 19.567], [8.261, 0.892, 16.218], [2.409, 3.497, 13.133], [5.036, 8.956, 18.025], [3.571, 4.346, 20.17], [5.318, 6.92, 23.37], [8.647, 7.902, 18.25], [4.463, 6.383, 16.762], [3.558, 9.915, 20.153], [7.064, 0.371, 23.73], [3.571, 5.624, 23.743], [7.096, 9.739, 20.15], [5.819, 2.052, 19.405], [8.965, 2.092, 19.268], [3.568, 9.504, 22.254], [7.052, 4.691, 20.23], [3.371, 3.04, 16.646], [7.068, 5.624, 23.748], [7.307, 10.298, 17.786], [8.818, 8.39, 21.98], [2.27, 0.728, 15.528], [8.842, 0.062, 19.388], [5.318, 3.14, 21.976], [0.076, 5.625, 23.751], [1.814, 1.666, 23.362], [10.071, 0.705, 15.15], [5.37, 0.088, 19.407], [10.228, 6.873, 17.188], [6.469, 4.954, 14.732], [0.069, 9.506, 22.256], [0.063, 0.371, 23.731], [8.82, 6.923, 23.376], [1.461, 4.182, 16.123], [7.067, 4.258, 22.273], [1.97, 9.462, 18.032], [3.565, 2.814, 23.792], [0.072, 8.069, 23.79], [5.783, 0.299, 13.917], [1.842, 10.432, 19.67], [5.136, 1.604, 14.97], [6.874, 8.354, 17.704], [7.351, 2.467, 16.873], [4.358, 7.146, 14.052], [3.785, 1.361, 16.133], [1.713, 6.631, 17.582], [0.109, 9.807, 20.111], [2.814, 4.567, 14.66], [0.294, 2.868, 18.82], [5.513, 6.382, 15.284], [7.261, 10.38, 14.867], [8.576, 5.941, 13.024], [3.324, 7.886, 17.481], [8.599, 4.994, 18.212], [1.921, 4.143, 18.258], [5.942, 1.0, 12.251], [1.288, 4.756, 12.141], [7.727, 4.211, 13.321], [1.743, 1.681, 19.208], [3.462, 1.942, 12.411], [0.84, 2.968, 14.418], [10.471, 5.404, 15.946]]}, "structure_after_r2SCAN": {"cell_angstrom": [10.5, 10.5, 29.0], "elements": "Si O O Si O O O O O O O O O O Si O O O O Si O Si O Si O O O Si O O Si O Si Si O O O O O Si O O Si Si Si Si Si O O O O O O Si Si O O O Si Si Si Si O O O O O O Si Si O O O O O Hf O O Hf Hf O O O Hf Hf O Hf O Hf O O Hf O O O O O O O O O O Hf Hf O Hf O Hf Hf Hf O O Hf O O O O O O O O Hf O O O O O O Hf O O Hf O Hf Hf O Hf O Hf Hf Hf O O O Ti Ti O Ti O O Ti O O O Ti Ti O O Sn O O O O Sn O O O O", "tags": "011000001100101101111111010100100110011011101011111001101100001100000110122221121212221222111222221221211121111121112211121121211222111122212122111111111111111111111111", "positions_angstrom": [[5.218, 5.362, 7.968], [2.294, 6.783, 10.765], [7.834, 3.983, 9.182], [4.324, 3.213, 6.079], [1.137, 1.319, 5.895], [6.629, 0.207, 6.098], [0.399, 10.289, 8.049], [4.559, 6.758, 7.409], [3.626, 4.501, 11.391], [8.559, 2.272, 14.32], [2.836, 3.386, 5.437], [2.194, 7.564, 6.625], [0.848, 8.784, 10.161], [7.838, 1.337, 8.215], [0.943, 3.194, 9.09], [9.409, 5.754, 10.26], [4.456, 1.588, 6.208], [8.805, 9.093, 9.353], [2.516, 8.092, 15.418], [9.943, 2.165, 11.38], [5.296, 5.202, 9.578], [4.678, 9.608, 9.338], [4.098, -0.038, 10.58], [5.149, 4.098, 10.78], [0.028, 6.51, 5.477], [0.852, 2.387, 10.531], [10.154, 7.907, 7.63], [1.306, 7.878, 11.458], [5.563, 3.87, 5.203], [4.366, 4.037, 7.502], [10.045, 1.652, 13.978], [4.326, 9.26, 6.257], [7.028, 4.199, 5.905], [8.574, 5.45, 8.868], [10.432, 7.326, 12.082], [3.38, 8.829, 8.621], [7.637, 2.713, 6.113], [6.02, 8.713, 9.687], [4.942, 2.544, 10.305], [1.472, 2.885, 6.174], [2.214, 8.392, 12.738], [7.608, 6.778, 8.798], [7.551, 8.116, 9.755], [0.607, 7.782, 6.307], [2.185, 5.198, 10.887], [0.201, 0.11, 6.428], [9.05, 6.566, 11.675], [4.342, 9.375, 13.976], [9.393, 3.449, 12.161], [10.305, 1.051, 12.494], [7.869, 7.634, 11.27], [1.792, 2.91, 7.765], [9.182, 0.542, 6.116], [3.296, 8.128, 13.95], [8.507, 2.503, 9.081], [9.522, 5.233, 7.526], [6.29, 4.138, 11.889], [9.97, 2.893, 8.5], [10.381, 8.952, 8.862], [7.81, 1.194, 6.613], [5.103, 0.162, 6.649], [3.623, 8.076, 7.196], [1.595, 4.626, 9.503], [8.727, 1.692, 10.453], [5.194, 0.178, 8.257], [0.514, 9.245, 5.593], [6.644, 5.122, 7.2], [0.252, 3.848, 5.701], [9.777, 5.136, 5.939], [4.58, 1.327, 11.344], [9.726, -0.307, 17.368], [8.309, 4.967, 5.217], [3.871, 0.459, 17.62], [5.007, 7.819, 21.68], [5.008, 5.1, 21.496], [1.51, 6.354, 23.078], [1.509, 5.101, 21.496], [6.579, 7.243, 15.854], [8.211, 5.708, 19.402], [5.005, 1.099, 23.069], [10.21, 7.892, 15.683], [3.255, -0.194, 23.434], [3.18, 6.348, 19.147], [6.756, 8.937, 21.966], [-0.243, 3.692, 21.984], [1.504, 2.574, 21.687], [7.008, 2.815, 18.303], [6.754, 2.246, 23.503], [8.504, 1.099, 23.072], [8.507, 2.577, 21.691], [10.241, 6.132, 19.087], [3.578, 2.446, 18.275], [-0.087, 3.647, 19.844], [6.756, 7.501, 23.5], [1.5, -0.15, 21.483], [8.511, 5.105, 21.502], [8.504, -0.148, 21.483], [1.509, 7.821, 21.68], [6.33, 6.534, 18.955], [-0.245, 2.246, 23.505], [5.005, -0.152, 21.482], [5.092, 3.742, 17.96], [3.257, 3.689, 21.976], [0.699, 9.507, 16.037], [-0.165, 2.437, 16.832], [4.896, 5.205, 19.359], [3.258, 7.502, 23.498], [1.449, 5.126, 19.307], [8.195, 0.518, 15.979], [2.367, 3.396, 13.076], [4.794, 8.457, 17.814], [3.31, 3.794, 19.89], [5.008, 6.353, 23.079], [8.416, 7.422, 18.042], [4.39, 5.94, 16.657], [3.242, 9.37, 19.882], [6.754, -0.196, 23.439], [3.26, 5.058, 23.451], [6.789, 9.199, 19.829], [5.529, 1.51, 19.132], [8.658, 1.528, 18.986], [3.258, 8.937, 21.962], [6.735, 4.152, 19.949], [3.048, 2.47, 16.339], [6.758, 5.058, 23.456], [7.178, 9.784, 17.453], [8.508, 7.824, 21.688], [2.105, 0.168, 15.182], [8.571, -0.508, 19.088], [5.007, 2.573, 21.684], [-0.235, 5.058, 23.459], [1.504, 1.099, 23.07], [10.006, 0.331, 14.933], [5.047, -0.432, 19.176], [9.959, 6.419, 16.89], [6.434, 4.608, 14.643], [-0.241, 8.939, 21.964], [-0.248, -0.196, 23.439], [8.51, 6.356, 23.084], [1.253, 3.902, 15.991], [6.757, 3.691, 21.981], [1.689, 8.847, 17.801], [3.255, 2.247, 23.5], [-0.238, 7.502, 23.498], [5.749, 0.024, 13.764], [1.524, 9.874, 19.398], [5.095, 1.276, 14.854], [6.638, 7.908, 17.486], [7.121, 1.993, 16.598], [4.264, 6.81, 13.89], [3.605, 0.826, 15.8], [1.48, 5.964, 17.198], [-0.188, 9.23, 19.845], [2.67, 4.416, 14.663], [-0.026, 2.276, 18.543], [5.385, 5.983, 15.118], [7.264, 10.041, 14.581], [8.503, 5.801, 12.966], [3.089, 7.343, 17.272], [8.268, 4.466, 17.94], [1.69, 3.568, 18.042], [5.918, 0.862, 12.162], [1.298, 4.721, 12.131], [7.78, 4.002, 13.249], [1.469, 1.108, 18.913], [3.471, 1.861, 12.397], [0.828, 2.64, 14.273], [10.091, 4.914, 15.697]]}, "run_times": ["melt and quench of 2 cells with the learned potential PET-MAD, 64 runs (168 atoms): 2,200 to 5,316 s each on 4 vCPUs (AMD EPYC, Intel Xeon).", "r²SCAN relaxation, 128 runs (168 atoms): 105 to 1,274 s each on 16 vCPUs (AMD EPYC, Intel Xeon).", "HSE06 single point, 4 runs (168 atoms): 670 to 1,073 s each on 16 vCPUs (AMD EPYC, Intel Xeon)."]}